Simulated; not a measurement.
{"series": "The residual resistivity of Mo (bcc) with defects, about 3 for each 100 of all the crystal's sites", "what_changes": "the defect", "about": "These values are gathered from the members' own records, and the series may have further members that aren't given here. A pair of members is compared in the methods that have both. The methods disagree on it if two put it in opposite orders, each by more than any stated margin, and it's otherwise too close to tell if one is within that margin. Signs are counted likewise. A percentage is null where the mean size is within the margin. Agreement between methods doesn't show that they're right.", "quantities": [{"quantity": "the residual resistivity, in µΩ·cm", "methods_and_checks": [{"for": ["Ag on sites of Mo", "Al on sites of Mo", "Ar on sites of Mo", "As on sites of Mo", "Br on sites of Mo", "Cl on sites of Mo", "Cu on sites of Mo", "F on sites of Mo", "Ga on sites of Mo", "Ge on sites of Mo", "Hf on sites of Mo", "I on sites of Mo", "In on sites of Mo", "Ir on sites of Mo", "Mg on sites of Mo", "Mn on sites of Mo", "Ni on sites of Mo", "P on sites of Mo", "Pd on sites of Mo", "Pt on sites of Mo", "Rh on sites of Mo", "Ru on sites of Mo", "S on sites of Mo", "Sb on sites of Mo", "Si on sites of Mo", "Sn on sites of Mo", "Zn on sites of Mo", "Zr on sites of Mo"], "about": "The Kubo–Greenwood formula on plane-wave DFT in VASP, with our own extrapolation from an added scattering rate η to none, in three random supercells of about 200 sites, with their atoms at rest after relaxations by a learned potential and then PBEsol. The cells' scatter leaves a value unsure by several per cent or more, in all the methods alike, so close members' order is unsure. We didn't calculate whether a crystal would hold so much disorder. We compared about 680 of our results with about 3 defects for each 100 sites, in PBEsol, with the dilute limit by another method and program, which they needn't match exactly. In hosts with ample carriers, about 530 defects with no spin gave a median of 0.99 times that limit, with four fifths between 0.78 and 1.22 times, and all between 0.3 and 2.5. Another 70 weak scatterers, whose limit is under 5 µΩ·cm, gave 0.8 to 2.3 times, and 34 that were run with spin 0.2 to 1.9. In semimetals and other hosts with few carriers, 46 gave 0.1 to 3.3 times. That leaves out the cases that we call unresolved and ten whose guests lay in another place, and no larger amount was compared. The functionals share these errors, so their spread is no bound on them. This method narrowly passed its lab check on crystals. r²SCAN (or PBEsol, for three with moments) was off by a factor of 1.32 on average, where our limit for passing is 1.35, against the measured residual resistivities of 21 crystals with 2 to 26% of vacancies or solutes. It gave 0.6 to 1.3 times the measured value, but 3.5 times for one nitride whose perfect crystal is unstable. It put in the right order all ten pairs that differ only in amount, and whose measured values differ by over 20%. None had interstitials or exchanged atoms, and none was of NiAl, TiN, Ru, Mo, Rh or Ir."}, {"for": ["B between the sites", "C between the sites", "H between the sites", "N between the sites", "O between the sites"], "about": "The Kubo–Greenwood formula on plane-wave DFT in VASP, with our own extrapolation from an added scattering rate η to none, in three random supercells of about 200 sites, with their atoms at rest after relaxations by a learned potential and then PBEsol. That potential alone chose the place between the sites. The cells' scatter leaves a value unsure by several per cent or more, in all the methods alike, so close members' order is unsure. We didn't calculate whether a crystal would hold so much disorder. We compared about 680 of our results with about 3 defects for each 100 sites, in PBEsol, with the dilute limit by another method and program, which they needn't match exactly. In hosts with ample carriers, about 530 defects with no spin gave a median of 0.99 times that limit, with four fifths between 0.78 and 1.22 times, and all between 0.3 and 2.5. Another 70 weak scatterers, whose limit is under 5 µΩ·cm, gave 0.8 to 2.3 times, and 34 that were run with spin 0.2 to 1.9. In semimetals and other hosts with few carriers, 46 gave 0.1 to 3.3 times. That leaves out the cases that we call unresolved and ten whose guests lay in another place, and no larger amount was compared. The functionals share these errors, so their spread is no bound on them. This method narrowly passed its lab check on crystals. r²SCAN (or PBEsol, for three with moments) was off by a factor of 1.32 on average, where our limit for passing is 1.35, against the measured residual resistivities of 21 crystals with 2 to 26% of vacancies or solutes. It gave 0.6 to 1.3 times the measured value, but 3.5 times for one nitride whose perfect crystal is unstable. It put in the right order all ten pairs that differ only in amount, and whose measured values differ by over 20%. None had interstitials or exchanged atoms, and none was of NiAl, TiN, Ru, Mo, Rh or Ir."}], "members": [{"member": "Ag on sites of Mo", "r²SCAN": 20.9, "PBEsol": 21.5, "LDA": 21.5}, {"member": "Al on sites of Mo", "r²SCAN": 17.8, "PBEsol": 17.5, "LDA": 17.4}, {"member": "Ar on sites of Mo", "r²SCAN": 27.3, "PBEsol": 25.7, "LDA": 25.0}, {"member": "As on sites of Mo", "r²SCAN": 24.5, "PBEsol": 23.6, "LDA": 23.3}, {"member": "B between the sites", "r²SCAN": 16.8, "PBEsol": 16.3, "LDA": 16.1}, {"member": "Br on sites of Mo", "r²SCAN": 29.5, "PBEsol": 27.7, "LDA": 27.2}, {"member": "C between the sites", "r²SCAN": 18.6, "PBEsol": 17.5, "LDA": 17.3}, {"member": "Cl on sites of Mo", "r²SCAN": 29.5, "PBEsol": 27.7, "LDA": 27.3}, {"member": "Cu on sites of Mo", "r²SCAN": 19.3, "PBEsol": 19.7, "LDA": 19.7}, {"member": "F on sites of Mo", "note": "In the relaxation up to 6 of a cell's atoms on sites moved by over 0.6 Å, so many of its defects may have changed their form, and the name says only how they began.", "r²SCAN": 29.2, "PBEsol": 28.4, "LDA": 27.9}, {"member": "Ga on sites of Mo", "r²SCAN": 20.0, "PBEsol": 19.4, "LDA": 19.2}, {"member": "Ge on sites of Mo", "r²SCAN": 21.9, "PBEsol": 21.1, "LDA": 20.8}, {"member": "H between the sites", "r²SCAN": 2.7, "PBEsol": 2.6, "LDA": 2.6}, {"member": "Hf on sites of Mo", "r²SCAN": 4.3, "PBEsol": 4.0, "LDA": 3.8}, {"member": "I on sites of Mo", "r²SCAN": 27.9, "PBEsol": 26.7, "LDA": 26.4}, {"member": "In on sites of Mo", "r²SCAN": 21.9, "PBEsol": 21.3, "LDA": 21.0}, {"member": "Ir on sites of Mo", "r²SCAN": 12.4, "PBEsol": 12.2, "LDA": 12.3}, {"member": "Mg on sites of Mo", "r²SCAN": 16.4, "PBEsol": 16.4, "LDA": 16.3}, {"member": "Mn on sites of Mo", "note": "In LDA a higher range of η moves the value by over 20%. Its moments began parallel, and its electrons' spins never flip. Unaligned moments or spin–orbit coupling could raise the value, perhaps severalfold, as in PBEsol one spin conducts 10 times as well as the other. r²SCAN tends to overestimate metals' moments. The methods differ by over 30%.", "PBEsol": 2.5, "r²SCAN": 7.2}, {"member": "N between the sites", "r²SCAN": 20.1, "PBEsol": 19.3, "LDA": 19.0}, {"member": "Ni on sites of Mo", "r²SCAN": 18.8, "PBEsol": 19.5, "LDA": 19.5}, {"member": "O between the sites", "r²SCAN": 22.8, "PBEsol": 21.9, "LDA": 21.5}, {"member": "P on sites of Mo", "r²SCAN": 23.7, "PBEsol": 22.8, "LDA": 22.5}, {"member": "Pd on sites of Mo", "r²SCAN": 20.6, "PBEsol": 20.8, "LDA": 20.8}, {"member": "Pt on sites of Mo", "r²SCAN": 19.3, "PBEsol": 19.3, "LDA": 19.3}, {"member": "Rh on sites of Mo", "r²SCAN": 15.3, "PBEsol": 15.5, "LDA": 15.6}, {"member": "Ru on sites of Mo", "r²SCAN": 7.2, "PBEsol": 7.3, "LDA": 7.4}, {"member": "S on sites of Mo", "r²SCAN": 28.6, "PBEsol": 27.0, "LDA": 26.6}, {"member": "Sb on sites of Mo", "r²SCAN": 23.8, "PBEsol": 23.1, "LDA": 23.0}, {"member": "Si on sites of Mo", "r²SCAN": 20.2, "PBEsol": 19.5, "LDA": 19.2}, {"member": "Sn on sites of Mo", "r²SCAN": 22.9, "PBEsol": 22.3, "LDA": 22.1}, {"member": "Zn on sites of Mo", "r²SCAN": 18.7, "PBEsol": 18.9, "LDA": 19.1}, {"member": "Zr on sites of Mo", "r²SCAN": 4.1, "PBEsol": 3.8, "LDA": 3.6}]}]}